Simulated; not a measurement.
{"formula": "Mg3Ru2CuSn3", "space_group": "P-62m", "property": "orbital make-up of the electronic states", "method": {"name": "r²SCAN, with Löwdin's projections of the states", "program": "our DFT code", "known_error": "In our tests on 61 crystals, our DFT code and VASP agreed within 0.05 eV on a centre and 1 point on a share nine times in ten, but another choice of orbitals often changes a share by 10 to 60% of itself, and typically moves a centre by 0.1 eV, or by 0.3 for an early metal's d and 0.7 for a metal's p."}, "notes": ["Our DFT code projects the states on free atoms' orbitals, made orthogonal by Löwdin's method, and our own script averages over energy, so counts and shares are approximate.", "A shell's centre is the mean energy of the middle 80% of its filled states, over all its element's atoms, and its marks are the means around their 10% and 90% points. Its count includes its share of the bonds, so a formally empty shell has one too.", "Energies are from the Fermi level, and states are counted down to −12 eV, or −17 for Sn 5s and Sn 5p. A shell may have gaps between its marks, so its centre is a mean and needn't be a level. Weight in a distant band can pull a mark far out, and the centre too.", "Densities of states are of both spins, and are converged to about 5%, except beside narrow peaks and in dips. Those at the Fermi level are averaged over about 0.1 eV, so beside a steep edge they take in its tail.", "The rest of the states lies in shells that aren't named, such as most elements' outer s, or in no orbital, as between the atoms. Most metals' empty p shells aren't projected on, so their neighbours' counts and shares take in part of that weight.", "These states are calculated without spin–orbit coupling, which would split Sn 5p."], "values": {"filled_shells": {"Ru 4d": {"electrons_per_atom": 7.8, "centre_eV": -1.93, "lower_mark_eV": -4.0, "upper_mark_eV": -0.6}, "Cu 3d": {"electrons_per_atom": 9.8, "centre_eV": -3.62, "lower_mark_eV": -4.2, "upper_mark_eV": -2.9}, "Sn 5s": {"electrons_per_atom": 1.5, "centre_eV": -7.95, "lower_mark_eV": -9.8, "upper_mark_eV": -3.5}, "Sn 5p": {"electrons_per_atom": 3.2, "centre_eV": -3.44, "lower_mark_eV": -6.5, "upper_mark_eV": -0.8}}, "states_at_the_fermi_level_per_eV_per_atom": 0.41, "mean_states_per_eV_per_atom_in_ranges_from_the_fermi_level": {"−1.5 to 0 eV": 0.7, "−0.3 to 0 eV": 0.42, "0 to 0.3 eV": 0.35, "0 to 1.5 eV": 0.34}, "shares_at_the_fermi_level_percent": {"Ru 4d": 48, "Sn 5p": 27, "Sn 5s": 4, "Cu 3d": 1, "the rest": 20}, "states_at_the_fermi_level_per_eV_per_atom_of_its_element": {"Ru 4d": 0.89, "Cu 3d": 0.047, "Sn 5s": 0.048, "Sn 5p": 0.33}}, "structure": {"cell": {"a": 7.394, "c": 3.31}, "sites": [["Mg", "3f", 0.2708, 0, 0], ["Ru", "2c", "1/3", "2/3", 0], ["Cu", "1b", 0, 0, 0.5], ["Sn", "3g", 0.6191, 0, 0.5]], "relaxed_in": "r²SCAN", "starting_structure": "a calculated one from the Alexandria database"}, "ground_state": {"method": "r²SCAN", "program": "our DFT code", "energy_above_hull_meV_per_atom": 93, "magnetic_order": "none"}, "notes_on_the_results": {"notes": ["Within 1.5 eV of the Fermi level the density of states, per eV and atom and averaged over about 0.1 eV, is highest (1.13) at −1.45 eV. It stays above half of that from −1.68 to −0.58 eV, which reaches beyond those 1.5 eV. Within 1.5 eV of the Fermi level it is lowest (0.24) at +0.75 eV."]}, "run_times": {"this_property": ["Our DFT code, r²SCAN single point with density of states (9 atoms, 396 k-points, 2,000-point k-mesh for the density of states): 74 s on 4 vCPUs (AMD EPYC)."]}}